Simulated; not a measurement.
{"formula": "K2SrCu(NO2)6", "space_group": "Fmmm", "property": "electric field gradients and quadrupole couplings", "method": {"name": "r²SCAN+U (U = 3 eV on Cu)", "program": "dft", "known_error": "In our tests on 74 crystals, none a known magnet or with a U, 83 quadrupole couplings lay typically 10% from the measured ones, but small ones can be far off, and in four salts with nearly degenerate d orbitals Fe's Mössbauer splittings were mostly 1.6 to 3 times too large."}, "notes": ["The gradients are for atoms at rest. Vzz is the tensor's principal value of largest size. A coupling is the size of eQVzz/h, for the isotope's tabulated quadrupole moment Q (Stone, IAEA, INDC(NDS)-0833, 2021). A site's number counts its element's sites in the structure's order.", "The gradients are those of the magnetic state, whose order, uneven filling of the orbitals or slight distortion can give a site a gradient or an asymmetry that the structure's symmetry forbids. Where it makes a site's atoms differ, the largest is given. An NQR line leaves out the hyperfine field of that order, which would split it.", "The remaining notes are on the crystal's structure and ground state.", "In our tests on ten oxides and oxychlorides of divalent Cu, the gap in r²SCAN with a U missed measured ones by 0.4 eV on average, and was from 1.0 too narrow to 0.4 too wide.", "r²SCAN+U can choose the wrong magnetic order, or give one to a crystal that really has none."], "caution": "The crystal's structure or ground state is in some doubt; see the notes after the results.", "values": {"sites": {"K": {"Vzz_1e21_V_per_m2": -0.52, "asymmetry": 0.64, "isotope": "39K", "quadrupole_coupling_size_MHz": 0.763, "highest_NQR_line_MHz": 0.407}, "Sr": {"Vzz_1e21_V_per_m2": -2.61, "asymmetry": 0.24, "isotope": "87Sr", "quadrupole_coupling_size_MHz": 19.2, "highest_NQR_line_MHz": 3.19}, "Cu": {"Vzz_1e21_V_per_m2": -16.2, "asymmetry": 0.12, "Vzz_axis": "along c", "isotope": "63Cu", "quadrupole_coupling_size_MHz": 86.1, "highest_NQR_line_MHz": 43.2}, "N1": {"Vzz_1e21_V_per_m2": -9.59, "asymmetry": 0.31, "isotope": "14N", "quadrupole_coupling_size_MHz": 4.74, "highest_NQR_line_MHz": 3.92}, "N2": {"Vzz_1e21_V_per_m2": -9.38, "asymmetry": 0.29, "isotope": "14N", "quadrupole_coupling_size_MHz": 4.63, "highest_NQR_line_MHz": 3.82}, "N3": {"Vzz_1e21_V_per_m2": -11.3, "asymmetry": 0.33, "isotope": "14N", "quadrupole_coupling_size_MHz": 5.6, "highest_NQR_line_MHz": 4.66}, "O1": {"Vzz_1e21_V_per_m2": -19.7, "asymmetry": 0.55, "isotope": "17O", "quadrupole_coupling_size_MHz": 12.2, "highest_NQR_line_MHz": 3.48}, "O2": {"Vzz_1e21_V_per_m2": -20.0, "asymmetry": 0.59, "isotope": "17O", "quadrupole_coupling_size_MHz": 12.4, "highest_NQR_line_MHz": 3.5}, "O3": {"Vzz_1e21_V_per_m2": -20.2, "asymmetry": 0.58, "isotope": "17O", "quadrupole_coupling_size_MHz": 12.5, "highest_NQR_line_MHz": 3.54}}}, "structure": {"cell": {"a": 10.387, "b": 10.422, "c": 10.905}, "sites": [["K", "8f", 0.25, 0.25, 0.25], ["Sr", "4a", 0, 0, 0], ["Cu", "4b", 0, 0, 0.5], ["N", "8g", 0.3035, 0, 0], ["N", "8h", 0, 0.3035, 0], ["N", "8i", 0, 0, 0.2876], ["O", "16m", 0, 0.102, 0.2268], ["O", "16n", 0.2418, 0, 0.0977], ["O", "16o", 0.1026, 0.242, 0]], "relaxed_in": "r²SCAN+U (U = 3 eV on Cu)", "starting_structure": "a measured one from the Crystallography Open Database"}, "ground_state": {"method": "r²SCAN+U", "program": "dft", "energy_above_hull_meV_per_atom": 139, "magnetic_order": "antiferromagnetic"}, "notes_on_the_results": {"notes": ["By Löwdin's projections, Cu's d orbitals hold 9.40 electrons, and dxy + dx²−y² − (dxz + dyz)/2 − dz² is −0.50, with z along the axis of Vzz. These counts move charge from anions to cations, so they compare only between sites with like neighbours, and to about 0.03 electron. A positive imbalance makes Vzz more positive, but uneven p orbitals, which aren't counted, often outweigh it.", "The remaining notes are on the crystal's structure and ground state.", "The spins lie 7.4 Å or more apart and hardly couple, so they would be paramagnetic at all but the lowest temperatures.", "The electrons with a U may settle in several states, and this is the lowest that a search found in this cell."]}, "run_times": {"this_property": ["r²SCAN+U single point with electric field gradients (44 atoms, 64 k-points, spin-polarised): 38 s on 16 vCPUs (AMD EPYC).", "r²SCAN+U single point (44 atoms, 64 k-points, spin-polarised): 48 s on 16 vCPUs (AMD EPYC).", "Together these used 23 vCPU-minutes."]}}